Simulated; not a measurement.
{"formula": "Cu2In2Te3S", "space_group": "C2", "property": "point defect", "of": {"defect": "Cr on Cu's site"}, "method": {"name": "DD-RSH-CAM supercell at one k-point, with the atoms held where r²SCAN+rVV10 left them after a search in PBEsol, and corrected for its size", "program": "Our DFT code for the hybrid's energies, with VASP 6.6.1 for the search and the defect's orbitals, our DFT code for the band gap and the permittivities, and pydefect 0.10.1 for the correction", "known_error": "Only four levels of V to Ni in semiconductors were checked, which were 0.5 eV from measured ones on average and up to 1.2. Those checks against measurement, and any on this hybrid's levels in the notes, took its energies from VASP, and weren't repeated with our DFT code's, which are used here."}, "notes": ["Those differ slightly, which adds to the error of any difference between the runs, and can by itself fail a check.", "Where Cr has a partly filled d or f shell, its levels are less sure, since its structures and spins come from semilocal functionals, and a hybrid too can misplace such a shell.", "Only the nearest neighbours are listed, so longer bonds may be left out.", "The remaining notes are on the crystal's structure and ground state.", "r²SCAN+rVV10 puts Cu's and Ag's filled d levels too high, so such a compound's gap is typically 0.6 to 1.1 eV too narrow, and can close.", "With spin–orbit coupling a gap in r²SCAN+rVV10 is usually too narrow, so it needn't be nearer the real one than the gap without."], "caution": "Some of these results are doubtful; see the notes after them.", "structure": {"cell": {"a": 13.473, "b": 6.014, "c": 6.04, "beta": 116.6}, "sites": [["Cu", "4c", 0.1131, 0, 0.8351], ["In", "4c", 0.1203, 0.4564, 0.3844], ["Te", "2a", 0, 0.759, 0], ["Te", "4c", 0.2492, 0.7257, 0.7884], ["S", "2b", 0, 0.2036, 0.5]], "relaxed_in": "r²SCAN+rVV10", "starting_structure": "a calculated one from the Open Quantum Materials Database"}, "values": {"host_band_gap_eV": 1.24, "stable_charges": [1, 0], "transition_levels": [{"charges": "+1/0", "above_valence_band_eV": 0.75, "below_conduction_band_eV": 0.5}]}, "ground_state": {"method": "r²SCAN+rVV10", "program": "our DFT code", "energy_above_hull_meV_per_atom": 20, "magnetic_order": "none"}, "notes_on_the_results": {"notes": ["Charges from +3 to −3 were calculated, in a supercell of 48 atoms whose images lie 11.3 Å apart. There, at one mean-value k-point, away from Γ, VASP relaxed 43 defect structures with PBEsol, and then, with r²SCAN+rVV10, the best at each charge that the defect held. A relaxation stops, often at its first step in the second functional, once it is predicted to gain under 4 meV more in the first or 8 meV in the second, and that gain is counted. One that runs out of steps may have up to 50 meV left. The size correction (after Kumagai and Oba) uses a static permittivity of 12.5 to 13.7 by axis, from our DFT code's perturbation theory with r²SCAN. That functional gives this crystal a direct gap of only 0.45 eV, so the permittivity is a rough one, from a coarse k-mesh that avoids the points of high symmetry.", "VASP then ran DD-RSH-CAM on five of the defect's structures and on the perfect cell, with the atoms held. Those are the states that were stable in r²SCAN or might become so, with any other spin that lay lowest in PBEsol but that neither of the two could hold, and the hybrid hasn't tested any other charge. The valence-band top is the perfect cell's highest level, moved by r²SCAN's step from its k-point to the true top, and the gap of 1.2 eV is DD-RSH-CAM's by our DFT code. These values leave out spin–orbit coupling, which narrows the ground state's gap by 0.12 eV. DD-RSH-CAM's share of exact exchange falls from 100% at short range to 9% at long range, which is the inverse of the crystal's electronic permittivity, and is half way between at 0.4 Å. In our tests DD-RSH-CAM gives Cu₂O its measured gap, but makes those of CuCl, CuBr and CuI 0.5 to 0.8 eV too wide. Our DFT code then ran each of VASP's DD-RSH-CAM supercells again, with its own PAW files, starting from VASP's spins, and sought no other spin. The hybrid's energies and forces, the potentials for its size corrections and the perfect cell's levels are all our DFT code's. VASP's runs give only the shapes and heights of the defect's orbitals, which decide whether a state counts, and the atoms' shares of the spin.", "As the Fermi level rises through the gap, the defect's charge goes from +1 to 0. (+1/0) lies 0.75 eV above the valence-band top and 0.50 eV below the conduction-band bottom. No negative state was found to be stable in the gap.", "Counting from the valence-band top, the study from r²SCAN+rVV10's energies, in HSE06's gap of 1.0 eV, has (+1/0) at 0.51 eV. That puts (+1/0) 0.48 eV below HSE06's conduction-band bottom.", "At a charge of +1, with four unpaired electrons and 95% of the atoms' spin on one Cr, it has 1 S at 2.38 Å and 3 Te at 2.67 to 2.73 Å, where Cu had 1 S at 2.27 Å and 3 Te at 2.57 to 2.60 Å. At a charge of 0, with five unpaired electrons and 92% of the atoms' spin on one Cr, it has 1 S at 2.39 Å and 3 Te at 2.73 Å, where Cu had 1 S at 2.27 Å and 3 Te at 2.57 to 2.60 Å.", "In DD-RSH-CAM some of the charge is in a band at a charge of +2 and −1, so those are left out."]}, "run_times": {"this_property": ["Our DFT code, r²SCAN DFPT permittivity and Born charges with their ground state (8 atoms, 200 k-points, further k-points of its own for the field's response): 7 s on one H100 GPU.", "Our DFT code, RPA@r²SCAN dielectric matrix at one q-point with its ground state (8 atoms, 4 k-points, 913 empty bands, 150 eV screening cutoff): 24 s on 16 vCPUs (AMD EPYC).", "Our DFT code, DD-RSH-CAM single point (8 atoms, 75 k-points): 2.3 min on 16 vCPUs (Intel Xeon).", "Our DFT code, DD-RSH-CAM's screened stand-in single point with band energies (8 atoms, 75 k-points, bands at 1 k-point): 2.1 min on 16 vCPUs (AMD EPYC).", "Our DFT code, r²SCAN single point, 2 runs (8 atoms): 14 s (50 k-points) and 20 s (200 k-points) on 4 vCPUs.", "Our DFT code, r²SCAN single point with band energies, 3 runs (8 atoms): from 10 s (5×5×5 k-mesh, bands at 4 k-points) to 40 s (96 k-points, bands at 194 k-points) on 4 vCPUs, summing to 67 s.", "Our DFT code, HSE06 single point with band energies (8 atoms, 75 k-points, bands at 1 k-point): 2.0 min on 16 vCPUs (Intel Xeon).", "Our DFT code, HSE06 single point (8 atoms, 75 k-points): 62 s on 16 vCPUs (AMD EPYC).", "Our DFT code, r²SCAN DFPT permittivity and Born charges with their ground state (8 atoms, 48 k-points): 6.6 min on 4 vCPUs (AMD EPYC 9R45).", "Our DFT code, r²SCAN DFPT Γ-point phonons with their ground state (8 atoms, 48 k-points): 29 min on 4 vCPUs (AMD EPYC 9R45).", "pydefect, finite-size charge corrections, 55 runs: 2 to 4 s each on 4 vCPUs (AMD EPYC), summing to 2.0 min.", "Our DFT code, DD-RSH-CAM single point of a supercell, 6 runs (48 atoms, 1 k-point): from 3.7 min to 33 min (spin-polarised) on 4 vCPUs (Intel Xeon), summing to 67 min.", "Its runs, timed or not, include those on the perfect crystal, and the semilocal search for the defect's structures."]}}